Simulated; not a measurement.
{"formula": "Ti5Sb", "space_group": "P-62m", "property": "electric field gradients and quadrupole couplings", "method": {"name": "r²SCAN", "program": "dft", "known_error": "In our tests on 74 crystals, none a known magnet or with a U, 83 quadrupole couplings lay typically 10% from the measured ones, but small ones can be far off, and in four salts with nearly degenerate d orbitals Fe's Mössbauer splittings were mostly 1.6 to 3 times too large."}, "notes": ["The gradients are for atoms at rest. Vzz is the tensor's principal value of largest size. A coupling is the size of eQVzz/h, for the isotope's tabulated quadrupole moment Q (Stone, IAEA, INDC(NDS)-0833, 2021). A site's number counts its element's sites in the structure's order.", "Spin–orbit coupling is left out, which can move the gradients at and beside Sb. In our tests it moved some heavy elements' by next to nothing, and Bi's in Bi₂Se₃ by over half.", "The gradients are those of the magnetic state, whose order, uneven filling of the orbitals or slight distortion can give a site a gradient or an asymmetry that the structure's symmetry forbids. Where it makes a site's atoms differ, the largest is given. An NQR line leaves out the hyperfine field of that order, which would split it."], "caution": "Some of these results are doubtful; see the notes after them.", "structure": {"cell": {"a": 5.07, "c": 4.773}, "sites": [["Ti", "2c", "1/3", "2/3", 0], ["Ti", "3g", 0.3192, 0, 0.5], ["Sb", "1a", 0, 0, 0]], "relaxed_in": "r²SCAN", "starting_structure": "a calculated one from the Open Quantum Materials Database"}, "values": {"sites": {"Ti1": {"Vzz_1e21_V_per_m2": -0.56, "asymmetry": 0.0, "isotope": "49Ti", "quadrupole_coupling_size_MHz": 3.37, "highest_NQR_line_MHz": 0.723}, "Ti2": {"Vzz_1e21_V_per_m2": -2.37, "asymmetry": 0.11, "isotope": "49Ti", "quadrupole_coupling_size_MHz": 14.2, "highest_NQR_line_MHz": 3.03}, "Sb": {"Vzz_1e21_V_per_m2": -6.64, "asymmetry": 0.0, "Vzz_axis": "along c", "isotope": "121Sb", "quadrupole_coupling_size_MHz": 87.2, "highest_NQR_line_MHz": 26.2}}}, "ground_state": {"method": "r²SCAN", "program": "dft", "energy_above_hull_meV_per_atom": 92, "magnetic_order": "ferrimagnetic"}, "notes_on_the_results": {"notes": ["By Löwdin's projections, Sb's p orbital along the axis of Vzz holds 1.32 electrons, and the two across it 1.27 each on average. These counts move charge from anions to cations, so they compare only between sites with like neighbours, and to about 0.03 electron. In our tests an imbalance of under 0.2 electron followed the gradient poorly.", "At Ti1 and Ti2, a coarser mesh of k-points may change the gradient by up to a quarter, or by 0.04 × 10²¹ V/m² where it is small.", "The remaining notes are on the crystal's structure and ground state.", "Another structure of this formula, one from Alexandria in space group Cmmm, lies 65 meV per atom below the crystal.", "DFT often gives a metal weak moments that the real one lacks, so this one's may not be real."]}, "run_times": {"this_property": ["r²SCAN single point with electric field gradients, 2 runs (6 atoms, spin-polarised): 35 s (4,352 k-points) and 35 s (13×13×13 k-mesh) on 16 vCPUs.", "r²SCAN single point (6 atoms, 1,100 k-points, spin-polarised): 95 s on 4 vCPUs (Intel Xeon).", "Together these used 25 vCPU-minutes."]}}